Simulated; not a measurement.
{"material": "A free film of hexagonal (P-3m1) La2O3 with (0001) faces, 2 layers of cations thick, at its crystal's own lattice, bare", "series": ["A free film of hexagonal (P-3m1) La2O3 with (0001) faces, at its crystal's own lattice, bare. What changes is the thickness."], "method": "Plane-wave PAW DFT in VASP 6.6.1, with static nuclei and a 600 eV cutoff, on a neutral periodic film of La2O3 with 14 Å of vacuum and a dipole correction. It was cut from the crystal's r²SCAN+rVV10 structure (indexed on a cell of 3.927, 3.927 and 6.079 Å at 90.0°, 90.0° and 120.0°), with a face of 3.927 × 3.927 Å at 60.0°. Energies are on a 2×4 k-mesh that is shifted off Γ. Levels are on a 4×4 one with Γ, which can miss a band's edge, and so are HSE06's energies, as differences from r²SCAN+rVV10's. One-shot HSE06 is HSE06's energy and levels on r²SCAN+rVV10's orbitals, without self-consistency. There is no vibrational energy, substrate or electrode. The learned potential PET-MAD, with an electrostatic term of ours, relaxed 129 arrangements of a face on 1 cut between the layers of cations, with the inside held, and then 10 whole films. With its steps, r²SCAN+rVV10 relaxed 1 structure. No larger cell was searched, and no other phase unless the film fell into it. Every atom was free, with no symmetry. The other functionals' values are single points on that structure and on its crystal's. By our own marks, a film keeps its phase if at most a twentieth of its middle layers' bonds break, as few are new, and as vectors they lie within 0.35 Å of the crystal's on average. A bond that moves by over 1.2 Å counts as broken.", "known_errors": ["r²SCAN+rVV10's bare surface energies, as means over Wulff shapes, against 17 measured on oxides, nearly all by calorimetry on powders: 28% off on average (our mark is 25%), and 7 are too large in size; the changes between them are 79% off (mark 50%), and 37 of 49 go the right way. This missed our marks. The measurements disagree too: monoclinic ZrO2 has 3.45 J/m² by its heat of solution (Radha et al., 2009), and 1.93 by that of adsorbing water (Drazin and Castro, 2015).", "r²SCAN+rVV10's shifts of the outer atoms, against 18 from diffraction on TiO2, Al2O3, MgO and ZnO: 64% off on average (our mark is 40%), and 12 are too large in size; 16 of 18 have the right sign. This missed our marks.", "The crystals' ionisation energies in HSE06, one-shot or self-consistent, against 9 from photoemission on oxides and GaN: 7% off on average (our mark is 10%), and 3 are too large in size; the changes between them are 71% off (mark 50%), and 24 of 27 go the right way. This missed our marks.", "A search with twice the effort, from another seed, found a lower form, by over 0.02 J/m², in 0 of 40 bare films that keep their phase. The largest gain was 0.00 J/m², or 0% of their mean surface energy.", "The records give the forms so found, but a film with no such start may have missed as much.", "In PBEsol, Quantum ESPRESSO's energies for each area differ from VASP's by 1.1% on average, in 82 of our bare films.", "On average over the 28 of our bare La2O3 films that had both, one-shot HSE06 differs from self-consistent HSE06 by 0.1% in the energy for each area, +0.13 eV (+2.4%) in the ionisation energy and +0.15 eV (+3.5%) in the gap."], "thickness_at_the_crystal's_density_nm": 0.61, "r²SCAN+rVV10_phase": "Of the 6 bonds that its middle has as cut, it has broken 0, and it has made 0 new. As vectors they lie 0.00 Å from the crystal's. The coordination there is 4.9. So it keeps its phase.", "energies": {"about": "The film's energy over that of its crystal, for the area of its two faces, so it's their mean.", "surface_energy_J_per_m2": {"r²SCAN+rVV10": 0.965, "r²SCAN": 0.793, "PBEsol": 0.794, "LDA": 0.965, "one-shot HSE06": 0.724, "HSE06": 0.725, "spread_as_percent_of_the_main_value": 25}, "the_compound's_usual_phase": "hexagonal (P-3m1)", "the_film's_energy_over_that_phase's_crystal_meV_per_cation": {"r²SCAN+rVV10": 804.9, "r²SCAN": 661.3, "PBEsol": 662.1, "LDA": 804.5, "one-shot HSE06": 603.4, "HSE06": 604.8}}, "r²SCAN+rVV10_stress": {"about": "The film's stress beyond its crystal's, as the mean of its two faces. It's positive where a face would shrink, and x is along the cell's first axis.", "surface_stress_N_per_m": {"xx": 2.96, "yy": 2.96, "xy": 0.0}}, "levels_eV": {"the_top's_vacuum_over_the_bottom's": {"r²SCAN+rVV10": 0.0, "r²SCAN": 0.0, "PBEsol": 0.0, "LDA": 0.0, "HSE06": 0.0}, "about_the_edges": "Against the vacuum beside each face. The film's own edges are its last filled and first empty levels, wherever in the film they lie. The crystal's edges are those of the bulk, placed by the mean potential at the middle layers' cations, so they leave out surface states and confinement.", "the_film's_own_edges": {"r²SCAN+rVV10": {"top": {"ionisation_energy": 5.82, "electron_affinity": 1.46}, "bottom": {"ionisation_energy": 5.82, "electron_affinity": 1.46}, "gap": 4.36}, "one-shot HSE06": {"top": {"ionisation_energy": 6.53, "electron_affinity": 1.31}, "bottom": {"ionisation_energy": 6.53, "electron_affinity": 1.31}, "gap": 5.23}, "HSE06": {"top": {"ionisation_energy": 6.46, "electron_affinity": 1.35}, "bottom": {"ionisation_energy": 6.46, "electron_affinity": 1.35}, "gap": 5.11}}, "the_crystal's_edges": {"r²SCAN+rVV10": {"top": {"ionisation_energy": 6.03, "electron_affinity": 1.77}, "bottom": {"ionisation_energy": 6.02, "electron_affinity": 1.77}, "gap": 4.25}, "one-shot HSE06": {"top": {"ionisation_energy": 6.76, "electron_affinity": 1.25}, "bottom": {"ionisation_energy": 6.76, "electron_affinity": 1.25}, "gap": 5.51}, "HSE06": {"top": {"ionisation_energy": 6.7, "electron_affinity": 1.32}, "bottom": {"ionisation_energy": 6.7, "electron_affinity": 1.32}, "gap": 5.38}}}, "r²SCAN+rVV10_structure": {"about": "Coordinations are Hoppe's effective ones, with their weighted bond lengths. An anion's charge is Bader's, with its hydrogens'. A face's anions are those down to 1.2 Å under its outer layer of cations.", "space_group_within_0.05_A": "P-3m1", "its_cut_leaves_two_like_faces": true, "the_crystal": {"coordination": 6.0, "bond_A": 2.45, "bader_charge_e": 2.08, "anions": ["2 O on 4 cations at 2.38 Å, -1.36 e", "1 O on 6 cations at 2.71 Å, -1.43 e"]}, "layers_of_cations_from_the_top": {"coordination": [4.9, 4.9], "bond_A": [2.438, 2.438], "bader_charge_e": [2.08, 2.08]}, "spacings_between_them_A": [2.984], "their_changes_from_the_crystal's_percent": [0.1], "each_face's_anions_and_any_foreign_ones_inside": {"top": ["1 O on 3 cations at 2.35 Å, -1.38 e"], "bottom": ["1 O on 3 cations at 2.35 Å, -1.38 e"]}, "cell_A": [[3.927, 0.0, 0.0], [1.964, 3.401, 0.0], [0.0, 0.0, 18.2]], "fractional_positions": {"O": "0.6720 0.6645 0.6152; 0.0052 0.9979 0.5000; 0.3384 0.3312 0.3848", "La": "0.3384 0.3313 0.5820; 0.6720 0.6644 0.4180"}}, "run_times": ["a crystal's r²SCAN+rVV10 relaxation in VASP, with steps from PET-MAD (5 atoms): 461 s on 8 vCPUs (AMD EPYC).", "a search of the faces with the learned potential PET-MAD, 2 runs (5 atoms): 33 to 64 s each on 16 vCPUs (AMD EPYC, Intel Xeon).", "a film's r²SCAN+rVV10 relaxation in VASP, with steps from PET-MAD (5 atoms): 184 s on 8 vCPUs (AMD EPYC).", "a film's single points in VASP, in r²SCAN+rVV10, r²SCAN, PBEsol and the LDA, with Bader's charges by critic2 (5 atoms): 143 s on 8 vCPUs (Intel Xeon).", "a film's one-shot HSE06 single point in VASP, after one in r²SCAN+rVV10 (5 atoms): 112 s on 8 vCPUs (Intel Xeon).", "a film's HSE06 single point in VASP, after one in r²SCAN+rVV10 (5 atoms): 515 s on 8 vCPUs (Intel Xeon).", "a crystal's single points in VASP, in r²SCAN+rVV10, r²SCAN, PBEsol and the LDA, with Bader's charges by critic2, 2 runs (5 atoms): 153 to 186 s each on 8 vCPUs (AMD EPYC).", "a crystal's one-shot HSE06 single point in VASP, after one in r²SCAN+rVV10, 2 runs (5 atoms): 136 to 155 s each on 8 vCPUs (AMD EPYC).", "a crystal's HSE06 single point in VASP, after one in r²SCAN+rVV10, 2 runs (5 atoms): 1,448 to 2,116 s each on 16 vCPUs (AMD EPYC)."]}